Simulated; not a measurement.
{"formula": "LaBO3", "space_group": "P2_1/m", "property": "electronic permittivity and Born charges", "method": {"name": "HSE06 perturbation theory, with the ions held, on the structure from r²SCAN", "program": "dft", "known_error": "In our tests of HSE06 on 19 crystals without moments, the electronic permittivity was typically 2% from the measured one, and at worst 35% too low."}, "notes": ["The indices and the reflectance, at normal incidence, hold well below the gap and above the vibrations, and the polarisability is by Clausius and Mossotti's relation. A single permittivity is a mean over directions, and the single index and the reflectance follow from the mean electronic permittivity. The principal indices are listed lowest first, and the birefringence is their spread.", "Tensors have x along a and y in the plane of a and b, and a Born tensor is that of the atom at its site's listed position, with a row for each direction of the field. An element's sites are numbered in the structure's order.", "The structure's stability wasn't tested in HSE06.", "The remaining notes are on the crystal's structure and ground state.", "A real form can lie above another if it is made at high pressure or temperature. DFT can also misrank two forms, as r²SCAN puts rutile above anatase, and hcp Co above bcc.", "The gap in r²SCAN is typically 20 to 30% too narrow, by our tests."], "structure": {"cell": {"a": 4.188, "b": 5.09, "c": 6.339, "beta": 107.87}, "sites": [["La", "2e", 0.12, 0.25, 0.2756], ["B", "2e", 0.4974, 0.25, 0.753], ["O", "2e", 0.8264, 0.25, 0.8836], ["O", "4f", 0.3421, 0.0173, 0.6721]], "relaxed_in": "r²SCAN", "starting_structure": "a measured one from the Crystallography Open Database"}, "values": {"electronic_permittivity": 3.31, "refractive_index": 1.82, "principal_refractive_indices": [1.734, 1.848, 1.873], "birefringence": 0.139, "reflectance_below_the_gap": 0.084, "electronic_polarisability_Å3_per_formula_unit": 6.68, "electronic_permittivity_tensor": [[3.3, 0, 0.25], [0, 3.42, 0], [0.25, 0, 3.22]], "born_charges_e": [{"site": "La", "mean": 4.13, "tensor": [[4.26, 0, 0.23], [0, 4.05, 0], [0.17, 0, 4.07]]}, {"site": "B", "mean": 2.07, "tensor": [[1.87, 0, 1.1], [0, 2.83, 0], [1.25, 0, 1.51]]}, {"site": "O1", "mean": -2.06, "tensor": [[-1.83, 0, -0.79], [0, -1.87, 0], [-0.83, 0, -2.46]]}, {"site": "O2", "mean": -2.07, "tensor": [[-2.15, -0.38, -0.27], [-0.42, -2.5, -0.04], [-0.3, -0.1, -1.56]]}]}, "measured": ["Measured on LaBO3 (Pnma): refractive index 1.8 (at 589 nm, least principal value).", "Measured on LaBO3 (Pnma): refractive index 1.877 (powder, at 589 nm, middle principal value, grain immersion in white light)."], "ground_state": {"method": "r²SCAN", "program": "dft", "energy_above_hull_meV_per_atom": 16, "magnetic_order": "none"}, "notes_on_the_results": {"notes": ["The remaining notes are on the crystal's structure and ground state.", "The crystal lies 16 meV per atom above another structure of this formula, a measured one (COD 2208746) in space group Pnma."]}, "run_times": {"this_property": ["HSE06 single point (10 atoms, 24 k-points): 9 s on 16 vCPUs (AMD EPYC).", "HSE06 DFPT permittivity and Born charges with their ground state (10 atoms, 24 k-points, 96-point k-mesh for the field's response in a reduced basis, 288-point k-mesh for the sum of the electric susceptibility, 18-point k-mesh for the exact exchange in that response): 11 min on 16 vCPUs (AMD EPYC).", "Together these used 2.9 vCPU-hours."]}}